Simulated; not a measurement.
{"formula": "PdBi2", "space_group": "I4/mmm", "property": "plasma frequency and Fermi velocity", "method": {"name": "r²SCAN+rVV10", "program": "The DFT code and BoltzTraP2 26.3.1", "known_error": "In our tests on 28 metals, its plasma frequencies missed the measured ones by 13% in the median and were mostly too high, most of all in the magnets Fe and FeSn, at 1.7 and 2.6 times the measured."}, "notes": ["BoltzTraP2 interpolated the bands from 638 irreducible k-points. The sums over the Fermi surface are at 300 K, without spin–orbit coupling. The plasma frequency is Drude's, unscreened. All electrons are taken to have one mean free path λ, which isn't calculated. Correlations that make electrons heavier are left out.", "The remaining notes are on the crystal's structure and ground state.", "A real form can lie above another if it is made at high pressure or temperature. DFT can also misrank two forms, as r²SCAN puts rutile above anatase, and hcp Co above bcc."], "structure": {"cell": {"a": 3.366, "c": 13.033}, "sites": [["Pd", "2a", 0, 0, 0], ["Bi", "4e", 0, 0, 0.3652]], "relaxed_in": "r²SCAN+rVV10", "starting_structure": "a measured one from the Crystallography Open Database"}, "values": {"plasma_frequency_eV": 6.46, "rms_fermi_velocity_1e5_m_per_s": 9.76, "resistivity_times_mean_free_path_1e-16_ohm_m2": 12.2, "lowest_plasma_frequency_eV": 5.67, "highest_plasma_frequency_eV": 6.82, "resistivity_times_mean_free_path_along_best_axis_1e-16_ohm_m2": 11.3, "resistivity_times_mean_free_path_along_worst_axis_1e-16_ohm_m2": 14.3}, "ground_state": {"method": "r²SCAN+rVV10", "program": "dft", "energy_above_hull_meV_per_atom": 49, "magnetic_order": "none"}, "notes_on_the_results": {"notes": ["The plasma frequency is 6.82 eV in the ab plane and 5.67 along c, with a root mean square of 6.46. On their own k-mesh, these sums have 0.41 states per eV and atom at the Fermi level.", "The resistivity times λ is 11.3 × 10⁻¹⁶ Ω m² in the ab plane and 14.3 along c, with a harmonic mean of 12.2.", "The remaining notes are on the crystal's structure and ground state.", "The crystal lies 49 meV per atom above another structure of this formula, one from Alexandria in space group Fm-3m."]}, "run_times": {"this_property": ["r²SCAN+rVV10 single point with band energies, 5 runs (3 atoms, 576 k-points): from 8 s (bands at 108 k-points) to 17 s (bands at 320 k-points) on 4 vCPUs (AMD EPYC), summing to 60 s.", "BoltzTraP2, band interpolation and Boltzmann transport, 3 runs (3 atoms, 4 bands): from 13 s (264 irreducible k-points) to 20 s (638 irreducible k-points) on 4 vCPUs, summing to 49 s.", "Together these used 7.3 vCPU-minutes."]}}